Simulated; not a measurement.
{"formula": "ScHf3Ir4", "space_group": "Pmmm", "property": "electric field gradients and quadrupole couplings", "method": {"name": "r²SCAN", "program": "dft", "known_error": "These runs use's own PAW data, which differ from the ground state's."}, "notes": ["The gradients are for atoms at rest. Vzz is the tensor's principal value of largest size. A coupling is the size of eQVzz/h, for the isotope's tabulated quadrupole moment Q (Stone, IAEA, INDC(NDS)-0833, 2021). A site's number counts its element's sites in the structure's order.", "Spin–orbit coupling is left out, which can move the gradients at and beside Hf and Ir. In our tests it moved some heavy elements' by next to nothing, and Bi's in Bi₂Se₃ by over half."], "caution": "Some of these results are doubtful; see the notes after them.", "structure": {"cell": {"a": 3.552, "b": 4.397, "c": 8.786}, "sites": [["Sc", "1a", 0, 0, 0], ["Hf", "1c", 0, 0, 0.5], ["Hf", "2r", 0, 0.5, 0.2467], ["Ir", "1f", 0.5, 0.5, 0], ["Ir", "1h", 0.5, 0.5, 0.5], ["Ir", "2s", 0.5, 0, 0.2524]], "relaxed_in": "r²SCAN", "starting_structure": "a calculated one from the Alexandria database"}, "values": {"sites": {"Sc": {"Vzz_1e21_V_per_m2": 0.45, "asymmetry": 0.5, "isotope": "45Sc", "quadrupole_coupling_size_MHz": 2.41, "highest_NQR_line_MHz": 0.503}, "Hf1": {"Vzz_1e21_V_per_m2": 2.35, "asymmetry": 0.24, "isotope": "177Hf", "quadrupole_coupling_size_MHz": 191, "highest_NQR_line_MHz": 40.8}, "Hf2": {"Vzz_1e21_V_per_m2": -3.53, "asymmetry": 0.05, "isotope": "177Hf", "quadrupole_coupling_size_MHz": 288, "highest_NQR_line_MHz": 61.7}, "Ir1": {"Vzz_1e21_V_per_m2": -2.9, "asymmetry": 0.98, "isotope": "191Ir", "quadrupole_coupling_size_MHz": 57.2, "highest_NQR_line_MHz": 32.8}, "Ir2": {"Vzz_1e21_V_per_m2": -1.26, "asymmetry": 0.9, "Vzz_axis": "along a", "isotope": "191Ir", "quadrupole_coupling_size_MHz": 24.8, "highest_NQR_line_MHz": 14.0}, "Ir3": {"Vzz_1e21_V_per_m2": -1.8, "asymmetry": 0.28, "Vzz_axis": "along b", "isotope": "191Ir", "quadrupole_coupling_size_MHz": 35.5, "highest_NQR_line_MHz": 18.0}}}, "ground_state": {"method": "r²SCAN", "program": "dft", "energy_above_hull_meV_per_atom": 68, "magnetic_order": "none"}, "notes_on_the_results": {"notes": ["At Ir2, a coarser mesh of k-points changes the gradient by 16%.", "At Ir3, a coarser mesh of k-points changes the gradient by 6%.", "By Löwdin's projections in the DFT code, Ir1's d orbitals hold 8.05 electrons, and dxy + dx²−y² − (dxz + dyz)/2 − dz² is +0.10, with z along the axis of Vzz; Ir2's d orbitals hold 7.98 electrons, and dxy + dx²−y² − (dxz + dyz)/2 − dz² is −0.12, with z along the axis of Vzz; Ir3's d orbitals hold 8.01 electrons, and dxy + dx²−y² − (dxz + dyz)/2 − dz² is +0.08, with z along the axis of Vzz. These counts move charge from anions to cations, so they compare only between sites with like neighbours, and to about 0.03 electron. A positive imbalance makes Vzz more positive, but uneven p orbitals, which aren't counted, often outweigh it.", "The gradient at Ir1, Ir2 and Ir3 is less sure than the known error says.", "At Sc, Hf1 and Hf2, a coarser mesh of k-points may change the gradient by up to a quarter, or by 0.04 × 10²¹ V/m² where it is small.", "Where the asymmetry is near 1, Vzz's sign and axis say little."]}, "run_times": {"this_property": ["r²SCAN single point with electric field gradients (8 atoms, 2,856 k-points): 6.0 min on 4 vCPUs (Intel Xeon).", "r²SCAN single point with electric field gradients on a coarser k-mesh as a check (8 atoms, 1,300 k-points): 2.1 min on 4 vCPUs (Intel Xeon).", "r²SCAN single point (8 atoms, 640 k-points): 43 s on 4 vCPUs (AMD EPYC).", "Together these used 35 vCPU-minutes."]}}